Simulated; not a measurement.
{"formula": "Y3ScIr8", "space_group": "R3m", "property": "orbital make-up of the electronic states", "method": {"name": "r²SCAN, with Löwdin's projections of the states", "program": "our DFT code", "known_error": "In our tests on 61 crystals, our DFT code and VASP agreed within 0.05 eV on a centre and 1 point on a share nine times in ten, but another choice of orbitals often changes a share by 10 to 60% of itself, and typically moves a centre by 0.1 eV, or by 0.3 for an early metal's d and 0.7 for a metal's p."}, "notes": ["Our DFT code projects the states on free atoms' orbitals, made orthogonal by Löwdin's method, and our own script averages over energy, so counts and shares are approximate.", "A shell's centre is the mean energy of the middle 80% of its filled states, over all its element's atoms, and its marks are the means around their 10% and 90% points. Its count includes its share of the bonds, so a formally empty shell has one too.", "Energies are from the Fermi level, and states are counted down to −12 eV, or −17 for Y 4d and Sc 3d. A shell may have gaps between its marks, so its centre is a mean and needn't be a level. Weight in a distant band can pull a mark far out, and the centre too.", "Densities of states are of both spins, and are converged to about 5%, except beside narrow peaks and in dips. Those at the Fermi level are averaged over about 0.1 eV, so beside a steep edge they take in its tail.", "The rest of the states lies in shells that aren't named, such as most elements' outer s, or in no orbital, as between the atoms. Most metals' empty p shells aren't projected on, so their neighbours' counts and shares take in part of that weight.", "The d shells of Y and Sc are wide enough to take in part of the neighbours' states, so their weight in the filled states and at the Fermi level can be too high.", "These states are calculated without spin–orbit coupling, which would split Ir 5d."], "caution": "The crystal's structure or ground state is in some doubt; see the notes after the results.", "structure": {"cell": {"a": 5.3, "c": 25.969}, "sites": [["Y", "3a", 0, 0, 0], ["Y", "3a", 0, 0, 0.126], ["Y", "3a", 0, 0, 0.5031], ["Sc", "3a", 0, 0, 0.6273], ["Ir", "3a", 0, 0, 0.3136], ["Ir", "3a", 0, 0, 0.8138], ["Ir", "9b", 0.1664, 0.8336, 0.8981], ["Ir", "9b", 0.1672, 0.8328, 0.3962]], "relaxed_in": "r²SCAN", "starting_structure": "a calculated one from the Alexandria database"}, "values": {"filled_shells": {"Y 4d": {"electrons_per_atom": 2.1, "centre_eV": -3.0, "lower_mark_eV": -5.6, "upper_mark_eV": -0.7}, "Sc 3d": {"electrons_per_atom": 1.7, "centre_eV": -2.5, "lower_mark_eV": -5.2, "upper_mark_eV": -0.5}, "Ir 5d": {"electrons_per_atom": 8.0, "centre_eV": -3.11, "lower_mark_eV": -5.4, "upper_mark_eV": -0.7}}, "states_at_the_fermi_level_per_eV_per_atom": 0.54, "mean_states_per_eV_per_atom_in_ranges_from_the_fermi_level": {"−1.5 to 0 eV": 1.02, "−0.3 to 0 eV": 1.05, "0 to 0.3 eV": 0.42, "0 to 1.5 eV": 0.67}, "shares_at_the_fermi_level_percent": {"Ir 5d": 65, "Y 4d": 19, "Sc 3d": 8, "the rest": 9}, "states_at_the_fermi_level_per_eV_per_atom_of_its_element": {"Y 4d": 0.41, "Sc 3d": 0.49, "Ir 5d": 0.52}}, "ground_state": {"method": "r²SCAN", "program": "our DFT code", "energy_above_hull_meV_per_atom": 14, "magnetic_order": "none"}, "notes_on_the_results": {"notes": ["Within 1.5 eV of the Fermi level the density of states, per eV and atom and averaged over about 0.1 eV, is highest (1.44) at −1.05 eV. Within 1.5 eV of the Fermi level it is lowest (0.21) at +1.45 eV.", "The remaining notes are on the crystal's structure and ground state.", "Spin–orbit coupling takes the ground state's density of states at the Fermi level from 0.54 to 0.69 per eV per atom. So large a change may come from a sharp peak, and is then unreliable."]}, "run_times": {"this_property": ["Our DFT code, r²SCAN single point with density of states (12 atoms, 8×8×8 k-mesh, 15×15×15 k-mesh for the density of states): 2.5 min on 16 vCPUs (Intel Xeon)."]}}